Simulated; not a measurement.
{"formula": "GdB4", "space_group": "P4/mbm", "property": "magnetic ground state among collinear orders", "method": {"name": "r²SCAN", "program": "dft", "known_error": "On compounds whose moments are Gd's in our tests, it told rightly whether a magnet has a net moment or is an antiferromagnet in 74 of 88, and gave a net moment to 14 of the 68 antiferromagnets. Its competing phases and elements may have used one too. Put on one zero, their energies agreed within 0.13 meV per atom in nine of ten, but about one magnetic run in fifty ended in another state."}, "notes": ["The moments are spins alone, and a site's is that within a sphere whose radius is about 0.4 of its atom's shortest bond.", "r²SCAN can choose the wrong magnetic order in a metal."], "caution": "Some of these results are doubtful; see the notes after them.", "values": {"magnetic_order": "antiferromagnetic", "kind_of_order_is_decided_in_this_method": true, "net_moment_μB_per_formula_unit": 0.0, "site_moments_μB": {"Gd": [6.99, -6.99]}, "list_of_orders": [{"order": "the ground state's order (spins opposed in 3/5 of the Gd–Gd pairs at 3.69 Å and none at 4.04 Å)", "energy_meV_per_magnetic_atom": -18.3}, {"order": "spins opposed in none of the Gd–Gd pairs at 3.69 Å and all at 4.04 Å", "energy_meV_per_magnetic_atom": -13.8}, {"order": "spins opposed in half of the Gd–Gd pairs at 3.69 Å and none at 4.04 Å", "energy_meV_per_magnetic_atom": -11.2}, {"order": "spins opposed in 3/5 of the Gd–Gd pairs at 3.69 Å and all at 4.04 Å", "energy_meV_per_magnetic_atom": -9.1}, {"order": "parallel spins", "energy_meV_per_magnetic_atom": 0}]}, "structure": {"cell": {"a": 7.136, "c": 4.044}, "sites": [["Gd", "4g", 0.1829, 0.6829, 0], ["B", "4e", 0, 0, 0.2035], ["B", "4h", 0.4125, 0.9125, 0.5], ["B", "8j", 0.0385, 0.1753, 0.5]], "relaxed_in": "r²SCAN", "starting_structure": "a calculated one from the Materials Project"}, "measured": ["The measured magnetic order is antiferromagnetic, in a noncollinear pattern, at 2.2 K, by spherical neutron polarimetry, on a single crystal (Blanco et al., Physical Review B, 2006).", "The measured ordered moment of its Gd atoms is 7.14 ± 0.17 μB, at 2.2 K, by spherical neutron polarimetry, on a single crystal (Blanco et al., Physical Review B, 2006).", "A real order can be non-collinear, or repeat over a longer distance than any of the few arrangements that are calculated.", "An ordered moment that is measured by neutrons includes the orbital part, and in an antiferromagnet is lowered by zero-point fluctuations of the spins, while a calculated one is the spin within a sphere."], "ground_state": {"method": "r²SCAN", "program": "dft", "energy_above_hull_meV_per_atom": 0}, "notes_on_the_results": {"notes": ["By their coarse meshes of k-points, the list's energies can be several meV off.", "Spins are opposed in 3/5 of the Gd–Gd pairs at 3.69 Å and in none at 4.04 Å. The spins form alternating (100) layers, 1.0 to 2.6 Å apart.", "This is the lowest state found from 11 collinear starts. The list's distances and energies, per Gd, are from rougher runs with fewer k-points, on the structure relaxed from parallel spins. With the two compared states relaxed and with the full k-points, this state lies 19.6 meV per Gd below parallel spins. The list leaves out further states, from −8.9 up."]}}